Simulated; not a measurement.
{"formula": "U2RhC2", "space_group": "I4/mmm", "property": "Raman spectrum", "method": {"name": "harmonic modes at Γ, from force constants by displacements in r²SCAN", "program": "The DFT code, with our own scripts for the modes and their symmetries", "known_error": "In our tests on 8 metals, half of 23 measured Raman lines were met within 2.1%, but three were 13 to 15% off."}, "notes": ["Only a few kinds of bond are examined in naming a mode's motion, so it may also stretch others.", "The lines' areas aren't calculated.", "Scattering by magnons is left out.", "The k-points can move a metal's low modes far: in our tests a denser mesh raised one by half in one metal, and made a large imaginary one real in another.", "The vibrations are calculated without spin–orbit coupling, which can shift them with such heavy atoms.", "The remaining notes are on the crystal's structure and ground state.", "A partly filled 5f shell has several states in r²SCAN, and a calculation can end in one that is up to 0.1 eV per atom above the lowest, with another gap and another ranking of the magnetic orders. In our tests, r²SCAN's volumes for metals with moments on uranium ran from 4% too small to 7% too large. In our tests against measurement, r²SCAN bound uranium's carbides too weakly, by 0.05 to 0.3 eV per atom, and most where they have least carbon.", "DFT can miss strong correlation in the 5f bands of uranium, so the real states at the Fermi level may be quite different.", "r²SCAN can give a metal moments that are too large, or that the real one lacks, and can choose the wrong order."], "caution": "Some of these results are doubtful; see the notes after them.", "structure": {"cell": {"a": 3.476, "c": 12.583}, "sites": [["U", "4e", 0, 0, 0.3541], ["Rh", "2a", 0, 0, 0], ["C", "4e", 0, 0, 0.1702]], "relaxed_in": "r²SCAN", "starting_structure": "a calculated one from the Materials Project"}, "values": {"lines_allowed_by_symmetry": 4, "strongest_line_cm-1": null, "strongest_line_percent_of_area": null, "strongest_line_efficiency_1e-9_per_cm_per_sr": null, "total_efficiency_1e-9_per_cm_per_sr": null, "lines": [{"frequency_cm-1": 95, "symmetry": "Eg", "kinetic_energy_and_motion": "U 97%"}, {"frequency_cm-1": 158, "symmetry": "A1g", "kinetic_energy_and_motion": "U 100%"}, {"frequency_cm-1": 380, "symmetry": "Eg", "kinetic_energy_and_motion": "C 97%"}, {"frequency_cm-1": 598, "symmetry": "A1g", "kinetic_energy_and_motion": "C 100%; stretches Rh–C"}], "optical_modes_by_where_symmetry_allows_them": {"Raman": "2A1g + 2Eg", "infrared": "2A2u + 2Eu"}}, "ground_state": {"method": "r²SCAN", "program": "dft", "energy_above_hull_meV_per_atom": 0, "magnetic_order": "ferromagnetic"}, "notes_on_the_results": {"notes": ["In r²SCAN the crystal has no gap, so any laser would be in resonance.", "A separate calculation of its harmonic spectrum, by frozen waves, found no imaginary mode at its own wavevectors.", "The remaining notes are on the crystal's structure and ground state.", "The ground state's moments on uranium are the spins alone, without the orbital moments that spin–orbit coupling brings. The real moments on uranium, and their order, may be quite different, and in many such metals they vanish.", "Spin–orbit coupling takes the ground state's density of states at the Fermi level from 0.71 to 1.13 per eV per atom. So large a change may come from a sharp peak, and is then unreliable."]}, "run_times": {"this_property": ["r²SCAN finite-difference Γ-point phonons with their ground state (5 atoms, 1,125 k-points, spin-polarised): 3.2 min on 16 vCPUs (Intel Xeon)."]}}